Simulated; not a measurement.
{"title": "PH₂* → PH* + H*, at two bonded surface atoms (Ga–PH₂ and P–H) on GaP(110)", "sort": "decomposition of an adsorbed fragment", "process": "epitaxy on GaP from the vapour, or its doping, pretreatment or contamination", "equation": "PH₂* → PH* + H*", "surface": "GaP(110): unreconstructed, and the face of cleavage rather than the usual one of growth. It is clean but for the reacting site. The site is two bonded surface atoms (Ga and P), of which the first bears PH₂ and the second H. In the equation, * marks a group on the surface.", "series": [{"series": "decomposition of an adsorbed fragment, as the crystal changes (reaction: PH₂* → PH* + H*; face: (110); cover of the other sites: none; site: two bonded surface atoms; other atom's group: H)", "what_changes": "the crystal", "here": "GaP, at two bonded surface atoms (Ga–PH₂ and P–H)"}, {"series": "decomposition of an adsorbed fragment, as the reaction changes (crystal: GaP; face: (110); cover of the other sites: none; site: two bonded surface atoms; other atom's group: H)", "what_changes": "the reaction", "here": "PH₂* → PH* + H*, at two bonded surface atoms (Ga–PH₂ and P–H)"}], "method": {"slab": "The slab has 5 atomic layers, and was built at the bulk's r²SCAN+rVV10 lattice constants. Its lowest layer is held, as is the underside's ending of H. The top's reconstruction and cover were chosen, and weren't tested against others. For this record DFT relaxed all but the 24 held atoms of the slab's 76 (Ga₃₀P₃₁H₁₅), in a periodic cell of 11.53 by 10.87 Å at 90° (1.25 nm²) that is 25 Å high. Any DFT that went into making the slab beforehand, as for its lattice constants, was done in our DFT code, another plane-wave PAW code.", "dft": "Plane-wave PAW DFT in VASP 6.6.1, with a cutoff of 500 eV, a 2×2 mesh of k-points shifted from Γ by 0.5 and 0.5 of a step, Gaussian smearing of 0.02 eV and a dipole correction. The PAW datasets are VASP's Ga_d, H_GW and P_h, whose projectors are applied in real space on slabs. Structures were converged on r²SCAN+rVV10's own forces, to 0.03 eV/Å unless a doubt says otherwise, by our optimiser, in which a learned potential only chooses the next point, or for some of this step's minima by a preconditioned L-BFGS on DFT's forces alone. Each energy is then a single point from a fresh start, with its total moment held at a whole number. Where a closed shell on a slab had orbitals that polarise easily, or a narrow gap, a start with opposed moments was tried too, and a triplet if that won, if the gap was narrow or, in r²SCAN+rVV10, if one atom had filled and empty levels close together. A molecule with a small gap was tried at other total moments. Other methods began from r²SCAN+rVV10's moments, and on a slab kept an open shell's total. The lowest state is given, and that search can miss a lower one. The values in HSE06-D3(BJ), rev-vdW-DF2 and RPBE are such single points on r²SCAN+rVV10's structures, and not those methods' own minima or saddles. RPBE has no dispersion term, so can put a state that dispersion binds, as it does a large adsorbed molecule, far too high. Short launches in RPBE start each run, seed its spins, and print the charges of r²SCAN+rVV10's orbitals, which they then hold still. Their energies and forces, of which VASP can warn, aren't used.", "search": "Paths were searched with the potential PET-MAD (PET-MAD-S 1.6, learned from r²SCAN without spin), with D3(BJ) added. From 14 choices of reacting atoms it relaxed 288 poses with the bonds half made, tried to climb from 42 of them to saddles, and drove the bonds from 30 other starts, and found 35 paths, repeats included. The choices were of these sorts: the group's H moves to a surface P atom that is three or more bonds from its site, and its P atom bonds to a surface P atom that is bonded to its site; the group's H moves to a surface P atom that is three or more bonds from its site, and its P atom bonds to a surface P atom that is three or more bonds from its site; the group's H moves to a surface P atom that is bonded to its site, and its P atom bonds to a surface P atom that is bonded to its site; the group's H moves to a surface P atom that is bonded to its site, and its P atom bonds to a surface P atom that is three or more bonds from its site; the group's H moves to a surface Ga atom that is three or more bonds from its site, and its P atom bonds to a surface P atom that is bonded to its site; the group's H moves to a surface Ga atom that is three or more bonds from its site, and its P atom bonds to a surface P atom that is three or more bonds from its site. 4 of the lowest paths were then tried in DFT. The record gives one that runs downhill from the gas if there is one, and otherwise the lowest, preferring those without side reactions. Each saddle has a negative curvature in DFT, and was followed down on both sides. A lower path, or another reaction altogether, may exist.", "zero_point_terms": "They are harmonic, from the vibrations of 11 atoms at and around the reacting bonds, with all the others held. Each is for r²SCAN+rVV10's own states, and needn't suit a method whose value is between others. DFT's are from central differences of 0.03 Å, which soften the turning of an X–H, so that a free H₂'s or HF's reads up to about 200i cm⁻¹. "}, "known_errors": ["This sort of step missed our check against measurements. Against a barrier that we estimated from the measured lifetime of SiH₃ on Si(001) and an assumed prefactor, with zero-point terms added and the lowest of our mechanisms, r²SCAN+rVV10 was 0.34 eV too low (36% of its size). On the same structures the error was 0.34 eV (37%) in HSE06-D3(BJ), 0.53 eV (56%) in rev-vdW-DF2, 0.40 eV (43%) in RPBE. These checks, and any counts of repeated searches, are from calculations in our DFT code, another code. On our DFT code's structures for 81 cases, VASP's barriers and energies differed from that code's by a mean 0.016 eV in r²SCAN+rVV10 (1.4% of their mean size), by 0.009 eV or less in HSE06-D3(BJ) and RPBE (under 1%), and by 0.031 eV in rev-vdW-DF2 (3%). In the 38 quickest of 64 cases that were repeated whole, r²SCAN+rVV10's values differed by a median 0.013 eV (1%). But three of those searches ended with another path or site, and had values up to fourfold, or 1.5 eV, apart.", "In 94 random steps of this kind, a second search with two to four times the tries found a path more than 0.1 eV lower, or one with no barrier, in 6, where barriers averaged 1.0 eV. Six slower ones hadn't ended, and neither search can find a mechanism that wasn't among its routes.", "In our DFT code, a finer k-mesh moved barriers and reaction energies by under 0.01 eV on average (under 1%), and by 0.17 eV at most.", "Energies are electronic ones, extrapolated to no smearing, with no zero-point, thermal or entropy terms and no spin–orbit coupling. They hold for this slab and coverage, and the slab's size wasn't varied for this case."], "reacting_bonds": {"site_and_mechanism": "the group's H moves to a surface P atom that is three or more bonds from its site, and its P atom bonds to a surface P atom that is three or more bonds from its site", "bonds_to_form": ["H76–P9", "P74–P8"], "bonds_to_break": ["P74–H76"]}, "outcome": "One saddle was found on the path.", "values": [{"quantity": "barrier", "definition": "The energy of the saddle less that of the surface before the step.", "eV": {"r²SCAN+rVV10": 1.75, "HSE06-D3(BJ)": 1.79, "rev-vdW-DF2": 1.55, "RPBE": 1.69}, "agreement": "The slab's 3 methods with dispersion span 0.24 eV, or 14% of r²SCAN+rVV10's value.", "zero_point_term_to_add_eV": {"r²SCAN+rVV10": -0.05}}, {"quantity": "reverse barrier", "definition": "The energy of the saddle less that of the path's end.", "eV": {"r²SCAN+rVV10": 0.15, "HSE06-D3(BJ)": 0.2, "rev-vdW-DF2": 0.22, "RPBE": 0.21}, "agreement": "The slab's 3 methods with dispersion span 0.07 eV, or 47% of r²SCAN+rVV10's value.", "zero_point_term_to_add_eV": {"r²SCAN+rVV10": -0.04}}, {"quantity": "reaction energy", "definition": "The energy of the path's end less that of the surface before the step. It's negative where the step releases energy. The product is the minimum in which this path ends, and may not be the lowest.", "eV": {"r²SCAN+rVV10": 1.59, "HSE06-D3(BJ)": 1.59, "rev-vdW-DF2": 1.33, "RPBE": 1.49}, "agreement": "The slab's 3 methods with dispersion agree on the sign, and span 0.26 eV, or 16% of r²SCAN+rVV10's value. RPBE, without dispersion, has the same sign as r²SCAN+rVV10.", "zero_point_term_to_add_eV": {"r²SCAN+rVV10": -0.01}}, {"quantity": "reaction energy to the lowest product found", "definition": "The same equation's energy, to the lowest product found, which DFT relaxed from a like state that this or another case had reached on the same face. This case's series take this value. Its route or site, before it relaxed: with the PH in the trough between its own Ga and the next row, and the H on another Ga. In it P74 is bonded to H75, P9 and Ga5; H76 is bonded to Ga11.", "eV": {"r²SCAN+rVV10": 0.17, "HSE06-D3(BJ)": 0.18, "rev-vdW-DF2": 0.1, "RPBE": 0.23}, "agreement": "The slab's 3 methods with dispersion agree on the sign, and span 0.08 eV, or 47% of r²SCAN+rVV10's value. RPBE, without dispersion, has the same sign as r²SCAN+rVV10."}], "rate_constants": {"about": "log₁₀ of rates in s⁻¹ over one saddle at one site, by harmonic transition-state theory. Each takes its method's energies, and r²SCAN+rVV10's quantum vibrations of the atoms that the zero-point terms cover, with those under 50 cm⁻¹ raised to that. The spread is that of the methods with dispersion. It isn't the whole error, since tunnelling, other paths, anharmonic motion and the other atoms' entropy are left out. None is given where a barrier is too low for the theory, or from a molecule that the method binds by under 3kT. They haven't been checked against measurements, and aren't rates of growth or etching.", "tables": [{"of": "From the surface before the step over the saddle.", "rates": [{"celsius": 400, "log10_per_second": {"r²SCAN+rVV10": -0.4, "HSE06-D3(BJ)": -0.7, "rev-vdW-DF2": 1.1, "RPBE": 0.0}, "spread_in_decades": 1.8}, {"celsius": 550, "log10_per_second": {"r²SCAN+rVV10": 2.0, "HSE06-D3(BJ)": 1.7, "rev-vdW-DF2": 3.2, "RPBE": 2.3}, "spread_in_decades": 1.5}, {"celsius": 700, "log10_per_second": {"r²SCAN+rVV10": 3.6, "HSE06-D3(BJ)": 3.3, "rev-vdW-DF2": 4.6, "RPBE": 3.9}, "spread_in_decades": 1.3}]}, {"of": "Backwards from the path's end over the saddle.", "rates": [{"celsius": 400, "log10_per_second": {"r²SCAN+rVV10": 11.8, "HSE06-D3(BJ)": 11.5, "rev-vdW-DF2": 11.3, "RPBE": 11.4}, "spread_in_decades": 0.5}, {"celsius": 550, "log10_per_second": {"r²SCAN+rVV10": 12.0, "HSE06-D3(BJ)": 11.7, "rev-vdW-DF2": 11.6, "RPBE": 11.7}, "spread_in_decades": 0.4}, {"celsius": 700, "log10_per_second": {"r²SCAN+rVV10": 12.1, "HSE06-D3(BJ)": 11.9, "rev-vdW-DF2": 11.8, "RPBE": 11.9}, "spread_in_decades": 0.3}]}]}, "notes": ["HSE06-D3(BJ)'s exact exchange is on VASP's coarser grid (PRECFOCK = Fast). "], "states": {"about": "All of these are r²SCAN+rVV10's, unless a key names another method. An atom's number is its place in the cell, and a bonded neighbour is any atom within about 1.3 times the sum of the covalent radii, which at a saddle can be a mere contact. Energies count from the surface before the step, with any arriving gas far away. An imaginary wavenumber is from DFT's curvature along a direction that the optimiser's model gave, so its size is roughly a lower limit. Stiff vibrations are the harmonic ones above 1300 cm⁻¹, of the atoms around the reacting bonds alone. A slab's gap and edges are those of the whole thin slab at its k-points, surface states and underside included, so they aren't the material's own. Those points omit Γ, so they can overstate even the slab's gap, and serve only to compare states. The dipole is the whole cell's, and is positive where its positive end is on top. Bader's charges are from VASP's smooth valence density, in basins that critic2 found, and in tests lay up to 0.23 e from those of our DFT code (about 6% of Si's, and 10% of H's). ", "in_order": [{"state": "the surface before the step", "is": "a minimum", "energy_eV": 0.0, "lengths_Å": {"H76–P9": 5.23, "P74–P8": 3.92, "P74–H76": 1.43}, "stiff_vibrations_per_cm": [2349, 2378], "bonded_neighbours_Å": {"P8": "Ga10 2.31, Ga11 2.31, Ga20 2.38", "P9": "Ga11 2.31, Ga12 2.31, Ga21 2.38", "P74": "H75 1.42, H76 1.43, Ga5 2.34", "H76": "P74 1.43"}, "bader_charges_e": {"P8": -0.76, "P9": -0.74, "P74": 0.64, "H76": -0.44}, "gap_eV": {"r²SCAN+rVV10": 1.91, "HSE06-D3(BJ)": 2.38}, "band_edges_from_the_vacuum_eV": {"r²SCAN+rVV10": {"highest_filled": -5.78, "lowest_empty": -3.88}, "HSE06-D3(BJ)": {"highest_filled": -6.04, "lowest_empty": -3.66}}, "dipole_e_Å": -0.25}, {"state": "the path's start", "is": "a minimum", "energy_eV": 0.01, "lengths_Å": {"H76–P9": 2.95, "P74–P8": 3.75, "P74–H76": 1.42}}, {"state": "the saddle", "is": "a saddle", "energy_eV": 1.75, "lengths_Å": {"H76–P9": 1.43, "P74–P8": 3.08, "P74–H76": 2.42}, "angles_deg": {"P74–H76–P9": 127, "H76–P74–P8": 91}, "stiff_vibrations_per_cm": [2168, 2332], "bonded_neighbours_Å": {"P8": "Ga11 2.28, Ga10 2.37, Ga20 2.40", "P9": "H76 1.43, Ga11 2.34, Ga12 2.34, Ga21 2.41", "P74": "H75 1.43, Ga5 2.27", "H76": "P9 1.43"}, "bader_charges_e": {"P8": -0.57, "P9": -0.24, "P74": -0.1, "H76": -0.31}, "gap_eV": {"r²SCAN+rVV10": 0.4, "HSE06-D3(BJ)": 0.66}, "dipole_e_Å": -0.34}, {"state": "the path's end", "is": "a minimum", "energy_eV": 1.59, "lengths_Å": {"H76–P9": 1.42, "P74–P8": 2.31, "P74–H76": 2.68}, "stiff_vibrations_per_cm": [2353, 2373], "bonded_neighbours_Å": {"P8": "Ga11 2.29, Ga20 2.42, Ga10 2.76, P74 2.31", "P9": "H76 1.42, Ga11 2.34, Ga12 2.35, Ga21 2.41", "P74": "H75 1.42, P8 2.31, Ga5 2.38", "H76": "P9 1.42"}, "bader_charges_e": {"P8": -0.47, "P9": -0.18, "P74": 0.1, "H76": -0.4}, "gap_eV": {"r²SCAN+rVV10": 0.89, "HSE06-D3(BJ)": 1.21}, "dipole_e_Å": -0.09}]}, "structures": {"about": "Positions in Å of the reacting groups and the atoms that hold them, with the vacuum along +z. The slab is periodic in its plane, so two bonded atoms may be printed a cell apart. The minima and saddles are r²SCAN+rVV10's.", "the path's start": "Ga5 5.91 2.68 15.09; P8 3.85 6.59 15.16; P9 7.71 6.59 15.15; Ga10 1.93 7.70 14.53; Ga11 5.78 7.71 14.56; Ga12 9.62 7.73 14.53; Ga20 3.89 5.37 13.12; Ga21 7.67 5.37 13.11; P74 5.40 3.77 17.10; H75 6.16 2.82 17.84; H76 6.47 4.69 17.03", "the saddle": "Ga5 5.99 2.80 15.14; P8 3.90 6.37 15.29; P9 7.77 6.79 14.85; Ga10 2.05 7.62 14.50; Ga11 5.63 7.69 14.59; Ga12 9.85 7.82 14.52; Ga20 3.92 5.34 13.13; Ga21 7.68 5.30 12.96; P74 5.91 4.48 16.66; H75 5.13 3.78 17.62; H76 7.76 5.87 15.95", "the path's end": "Ga5 5.90 2.82 14.97; P8 4.26 5.99 15.50; P9 7.88 6.81 14.81; Ga10 2.18 7.39 14.35; Ga11 5.68 7.59 14.66; Ga12 9.97 7.83 14.52; Ga20 3.85 5.42 13.18; Ga21 7.69 5.31 12.94; P74 5.73 4.56 16.58; H75 4.67 3.98 17.33; H76 7.95 5.90 15.90"}, "run_times": ["relaxations with the learned potential PET-MAD and D3(BJ) (76 atoms): 34 s on 8 vCPUs (AMD EPYC).", "search for the step's paths with the learned potential PET-MAD and D3(BJ), 2 runs (76 atoms): 1,990 to 2,260 s each on 16 vCPUs (AMD EPYC).", "r²SCAN+rVV10 relaxation in VASP, with the learned potential PET-MAD choosing the steps, 4 runs (76 atoms): 363 to 3,559 s each on 32 vCPUs (AMD EPYC, Intel Xeon).", "r²SCAN+rVV10 single point in VASP, after a rough start in RPBE, 8 runs (76 atoms): 368 to 2,871 s each on 32 vCPUs (AMD EPYC, Intel Xeon).", "r²SCAN+rVV10 search for saddles and their ends in VASP, with the learned potential PET-MAD choosing the steps, 2 runs (76 atoms): 22,234 to 86,745 s each on 32 vCPUs (AMD EPYC).", "search for the lowest product with the learned potential PET-MAD and D3(BJ) (76 atoms): 229 s on 16 vCPUs (AMD EPYC).", "r²SCAN+rVV10 relaxation in VASP, by a preconditioned L-BFGS (76 atoms): 2,069 s on 32 vCPUs (AMD EPYC).", "rev-vdW-DF2 single point in VASP, after a rough start in RPBE, 5 runs (76 atoms): 276 to 1,248 s each on 32 vCPUs (AMD EPYC, Intel Xeon).", "RPBE single point in VASP, after a rough start in RPBE, 5 runs (76 atoms): 167 to 809 s each on 32 vCPUs (AMD EPYC, Intel Xeon).", "HSE06-D3(BJ) single point in VASP, after a rough start in RPBE, 5 runs (76 atoms): 1,589 to 2,234 s each on 32 vCPUs (AMD EPYC, Intel Xeon).", "r²SCAN+rVV10 force constants by finite differences in VASP, 5 runs (76 atoms): 7,706 to 9,970 s each on 32 vCPUs (AMD EPYC, Intel Xeon)."]}